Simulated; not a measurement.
{"material": "amorphous SiO₂/largely crystalline HfO₂ with an oxide layer of 50% Sm and 50% Te", "family": "dipole layers between amorphous silica and largely crystalline hafnia", "design": {"dopant": "Sm", "codopant": "Te", "share": 50}, "added_cations_1e14_per_cm2": {"Sm": 3.63, "Te": 3.63}, "method": "Learned potentials made this structure. NEP89 quenched the two films, and PET-MAD relaxed them, and then, with every mass set to 25 u, melted the middle of the stack at 5000 K, held it at 3200 K for 4.5 ps, cooled it to 1400 K in 9 ps and then to 100 K, and relaxed it. r²SCAN in our DFT code at 500 eV (PAW, Γ point, dipole correction) then relaxed it for up to 12 steps, towards 0.12 eV/Å. Atoms tagged 0 stayed where the potentials put them, and those tagged 2 moved as one body. The undoped stacks' and crystalline oxides' values were calculated beforehand in our DFT code, with the same PAW files. A threshold shift is the vacuum step of a blank, which is the same stack with a layer of HfO₂, less this stack's. The learned potential is poor for open 4f shells, so it melted Y in place of Sm, and only the DFT relaxation tells the two apart. There Sm is trivalent, with its 4f electrons held in the core, so their levels are left out of the gap.", "check_against_measurements": "This method missed its check: for six elements, differences between mean shifts were 0.32 V off, where 0.25 was allowed and predicting no change gives 0.44. That supports a large change's direction, and not its size. The other quantities are unchecked. No measured shift was compared for Sm. No measured shift was compared for Te.", "limits": "There is no silicon channel, gate metal or fixed charge, and the layer was put at the interface by hand. The potentials have no explicit long-range electrostatics. PET-MAD's energies favour large dipoles more than r²SCAN's do, so it probably exaggerates differences between layers. The slab's free faces can set its gap. The melt's height is fixed by an assumed volume for each oxide, which the added thickness mostly repeats.", "note": "This is one small glass. Its step scatters from glass to glass by 0.6 to 1.2 V, depending on the layer, so only the mean of many is a prediction. A state's shares are as our DFT code divides it among the atoms, and another division would give other shares.", "caution": "Some of these results are doubtful; see the notes after them.", "zero_of_the_shifts": "The blank only adds HfO₂ to HfO₂, which should shift nothing, yet its vacuum step lies 0.26 ± 0.05 V from that of the stack with no layer, for an unknown cause. So the zero of these shifts is unsure by about that much, and those from the blank were mostly more negative than the measured ones.", "threshold_shift_of_all_cells_V": {"mean": -0.492, "standard_error": 0.078, "cells": 128, "mean_from_the_stack_with_no_layer": -0.228}, "r2SCAN": {"vacuum_step_hafnia_less_silica_eV": -0.812, "slab_gap_eV": 3.755, "highest_filled_state_shares": {"O": 0.82, "Si": 0.01, "Hf": 0.02, "Sm": 0.01, "Te": 0.14}, "lowest_empty_state_shares": {"O": 0.46, "Si": 0.02, "Hf": 0.05, "Sm": 0.01, "Te": 0.46}, "threshold_shift_V": -0.773, "largest_force_left_eV_per_angstrom": 0.11, "dopants": {"Sm": {"effective_coordination_number": 4.9, "oxygen_bond_angstrom": 2.305, "share_of_its_oxygens_on_Si": 0.75, "share_of_its_oxygens_on_Hf": 0.19}, "Te": {"effective_coordination_number": 3.1, "oxygen_bond_angstrom": 1.918, "share_of_its_oxygens_on_Si": 0.38, "share_of_its_oxygens_on_Hf": 0.38}}, "Si_O_Si_bridges": 40, "oxygens_on_one_Si": 16, "O_O_bonds": 0}, "structure_from_the_learned_potentials": {"cell_angstrom": [10.5, 10.5, 30.0], "elements": "O O Si O O O O Si O O O Si O O O Si O Si Si O O O O O O O Si O Si Si O O O Si O O Si O Si O Si O O O O Si O O Si O Si O O O O Si O O Si O O Si Si O O Si Si O Si Si O O O Hf O Hf O Hf Hf Hf Hf Hf O O O O O Hf O O O O O O O Hf O Hf O Hf O Hf O O Hf O Hf O Hf O O O Hf O O O O Hf O O O O O Hf O Hf Hf O O O Hf O Hf O O O O Hf O Hf O O O O O Sm O O Te O Sm O O O O O Te Te O O O Sm O Te O Sm", "tags": "0111011001111001111101001101100101010000011001100000110001111011000011011112221212222212111212112221222111221211112221221212112112111111222221211111111111111111111111", "positions_angstrom": [[8.967, 6.445, 8.434], [3.504, 8.283, 17.048], [3.856, 4.119, 13.172], [4.974, 6.665, 10.116], [9.405, 0.626, 8.32], [8.395, 6.716, 12.711], [9.223, 5.095, 10.603], [9.169, 3.607, 6.565], [5.308, 5.463, 5.607], [9.869, 5.592, 16.604], [0.868, 8.98, 16.929], [8.023, 5.943, 11.33], [3.847, 5.581, 12.455], [7.286, 8.563, 8.198], [1.901, 3.538, 7.847], [1.546, 9.765, 13.601], [7.32, 0.25, 9.892], [2.023, 4.328, 9.236], [8.938, 0.053, 9.764], [2.627, 9.726, 10.04], [4.008, 9.13, 7.687], [3.618, 4.717, 9.403], [6.119, 5.39, 8.039], [0.86, 5.498, 9.108], [5.371, 0.361, 11.671], [7.566, 2.489, 12.766], [3.455, 10.267, 8.682], [6.855, 4.857, 11.61], [2.446, 8.587, 11.199], [6.698, 5.622, 6.487], [3.082, 10.198, 5.525], [9.762, 0.698, 11.003], [2.336, 0.606, 7.859], [2.154, 8.304, 16.176], [7.866, 4.524, 6.14], [2.489, 3.262, 13.026], [9.377, 0.523, 6.694], [7.292, 7.122, 6.132], [1.704, 3.716, 6.245], [3.676, 7.601, 5.392], [1.979, 0.696, 6.264], [2.592, 0.297, 12.854], [2.431, 7.06, 10.64], [3.804, 6.419, 7.571], [4.608, 0.813, 9.205], [7.934, 7.937, 13.686], [6.237, 2.548, 10.41], [8.884, 2.026, 6.241], [8.414, 7.812, 9.109], [9.402, 3.874, 8.15], [4.685, 5.792, 8.762], [0.396, 0.261, 6.116], [1.655, 3.303, 10.378], [6.608, 7.416, 14.595], [2.661, 4.949, 5.682], [9.754, 5.168, 9.055], [0.123, 4.007, 5.883], [1.254, 8.81, 12.261], [6.53, 3.273, 11.85], [5.946, 2.165, 19.611], [7.604, 7.181, 10.377], [7.172, 8.71, 6.564], [1.308, 2.917, 14.163], [5.072, 3.263, 12.6], [8.358, 9.813, 6.195], [4.127, 9.036, 6.07], [3.829, 6.07, 5.988], [2.122, 2.226, 5.688], [3.894, 6.71, 11.322], [5.889, 0.957, 10.283], [5.762, 9.239, 5.898], [9.393, 8.963, 9.66], [0.332, 4.432, 20.957], [7.396, 3.499, 19.102], [2.099, 3.969, 19.1], [3.833, 9.439, 23.074], [0.332, 5.558, 24.554], [2.08, 1.602, 24.177], [4.017, 8.449, 18.974], [7.329, 4.195, 23.084], [5.584, 5.936, 20.459], [2.082, 6.855, 24.182], [9.072, 5.605, 22.602], [7.334, 8.003, 24.608], [9.069, 0.354, 22.591], [0.331, 8.001, 24.604], [3.878, 9.651, 20.937], [0.331, 4.192, 23.079], [0.365, 1.694, 20.916], [1.751, 6.826, 15.585], [3.6, 1.59, 20.24], [5.584, 8.324, 22.793], [5.596, 4.62, 18.905], [2.08, 5.604, 22.598], [9.199, 9.711, 18.896], [0.303, 8.291, 19.01], [7.329, 2.75, 24.606], [7.331, 9.441, 23.074], [9.078, 3.078, 22.79], [9.1, 5.927, 20.501], [9.08, 8.325, 22.79], [0.33, 9.44, 23.075], [7.326, 0.308, 24.548], [0.386, 6.983, 20.649], [7.383, 8.504, 19.196], [0.293, 9.6, 20.906], [9.077, 1.604, 24.176], [5.58, 3.078, 22.792], [1.949, 0.387, 20.376], [5.583, 5.607, 22.6], [1.406, 6.533, 18.413], [7.352, 7.1, 20.773], [0.2, 3.004, 19.342], [4.79, 1.173, 14.909], [3.833, 0.305, 24.547], [2.083, 3.075, 22.787], [0.332, 2.748, 24.599], [9.242, 0.422, 20.511], [5.578, 0.355, 22.588], [3.832, 7.999, 24.604], [7.304, 4.522, 20.919], [2.082, 8.325, 22.79], [8.747, 2.008, 19.432], [5.583, 6.854, 24.187], [5.57, 9.8, 18.913], [4.059, 3.257, 19.212], [5.579, 1.601, 24.177], [8.993, 7.21, 18.86], [3.909, 4.45, 20.924], [0.323, 0.307, 24.547], [5.407, 0.472, 20.504], [0.173, 10.232, 14.231], [1.982, 5.673, 20.348], [1.154, 1.225, 18.625], [10.318, 2.948, 17.197], [1.728, 1.882, 15.304], [7.328, 5.558, 24.564], [9.08, 6.855, 24.186], [3.828, 2.747, 24.606], [3.831, 4.191, 23.081], [2.078, 0.352, 22.594], [5.733, 7.276, 18.899], [3.831, 5.557, 24.556], [3.662, 6.887, 20.271], [0.776, 4.313, 14.806], [4.676, 10.091, 13.42], [0.203, 2.285, 13.127], [8.994, 1.588, 15.447], [9.018, 3.497, 15.892], [9.182, 4.507, 19.085], [1.316, 1.592, 11.414], [2.129, 9.233, 19.2], [7.371, 8.577, 17.099], [7.673, 9.423, 13.175], [7.334, 9.978, 20.845], [3.922, 8.265, 12.018], [5.207, 2.82, 15.656], [7.754, 7.019, 16.192], [7.512, 3.466, 17.08], [2.534, 9.106, 14.751], [4.062, 4.19, 14.807], [0.388, 0.74, 16.498], [4.184, 2.768, 17.219], [1.227, 5.306, 16.616], [9.008, 7.818, 14.974], [8.895, 0.857, 13.252]]}, "structure_after_r2SCAN": {"cell_angstrom": [10.5, 10.5, 30.0], "elements": "O O Si O O O O Si O O O Si O O O Si O Si Si O O O O O O O Si O Si Si O O O Si O O Si O Si O Si O O O O Si O O Si O Si O O O O Si O O Si O O Si Si O O Si Si O Si Si O O O Hf O Hf O Hf Hf Hf Hf Hf O O O O O Hf O O O O O O O Hf O Hf O Hf O Hf O O Hf O Hf O Hf O O O Hf O O O O Hf O O O O O Hf O Hf Hf O O O Hf O Hf O O O O Hf O Hf O O O O O Sm O O Te O Sm O O O O O Te Te O O O Sm O Te O Sm", "tags": "0111011001111001111101001101100101010000011001100000110001111011000011011112221212222212111212112221222111221211112221221212112112111111222221211111111111111111111111", "positions_angstrom": [[8.967, 6.445, 8.434], [3.578, 8.266, 17.023], [3.854, 4.124, 13.154], [4.981, 6.671, 10.101], [9.405, 0.626, 8.32], [8.366, 6.679, 12.717], [9.212, 5.093, 10.597], [9.169, 3.607, 6.565], [5.308, 5.463, 5.607], [9.931, 5.638, 16.566], [0.93, 8.886, 16.906], [8.009, 5.938, 11.316], [3.844, 5.583, 12.433], [7.286, 8.563, 8.198], [1.901, 3.538, 7.847], [1.608, 9.756, 13.603], [7.302, 0.236, 9.855], [2.025, 4.336, 9.234], [8.916, 0.042, 9.744], [2.631, 9.728, 10.032], [4.008, 9.13, 7.687], [3.62, 4.718, 9.393], [6.119, 5.39, 8.039], [0.86, 5.498, 9.108], [5.411, 0.378, 11.677], [7.557, 2.551, 12.757], [3.455, 10.267, 8.682], [6.819, 4.873, 11.556], [2.466, 8.586, 11.194], [6.698, 5.622, 6.487], [3.082, 10.198, 5.525], [9.716, 0.68, 10.992], [2.336, 0.606, 7.859], [2.227, 8.24, 16.154], [7.866, 4.524, 6.14], [2.493, 3.271, 12.998], [9.377, 0.523, 6.694], [7.292, 7.122, 6.132], [1.704, 3.716, 6.245], [3.676, 7.601, 5.392], [1.979, 0.696, 6.264], [2.674, 0.264, 12.877], [2.436, 7.065, 10.615], [3.804, 6.419, 7.571], [4.608, 0.813, 9.205], [7.886, 7.857, 13.726], [6.246, 2.549, 10.383], [8.884, 2.026, 6.241], [8.414, 7.812, 9.109], [9.402, 3.874, 8.15], [4.685, 5.792, 8.762], [0.396, 0.261, 6.116], [1.656, 3.346, 10.395], [6.632, 7.28, 14.681], [2.661, 4.949, 5.682], [9.754, 5.168, 9.055], [0.123, 4.007, 5.883], [1.276, 8.828, 12.246], [6.511, 3.29, 11.82], [6.009, 2.199, 19.592], [7.612, 7.195, 10.382], [7.172, 8.71, 6.564], [1.32, 2.914, 14.131], [5.059, 3.269, 12.567], [8.358, 9.813, 6.195], [4.127, 9.036, 6.07], [3.829, 6.07, 5.988], [2.122, 2.226, 5.688], [3.894, 6.706, 11.301], [5.889, 0.959, 10.276], [5.762, 9.239, 5.898], [9.397, 8.962, 9.644], [0.397, 4.468, 20.923], [7.461, 3.523, 19.086], [2.168, 3.99, 19.084], [3.902, 9.483, 23.038], [0.401, 5.602, 24.518], [2.149, 1.646, 24.141], [4.084, 8.479, 18.946], [7.398, 4.239, 23.048], [5.65, 5.969, 20.422], [2.151, 6.899, 24.146], [9.14, 5.649, 22.566], [7.402, 8.047, 24.572], [9.138, 0.398, 22.554], [0.4, 8.045, 24.568], [3.945, 9.683, 20.898], [0.4, 4.236, 23.043], [0.433, 1.728, 20.888], [1.865, 6.762, 15.555], [3.675, 1.619, 20.216], [5.653, 8.369, 22.757], [5.664, 4.653, 18.874], [2.149, 5.648, 22.562], [9.292, 9.757, 18.843], [0.379, 8.308, 18.972], [7.398, 2.794, 24.57], [7.4, 9.485, 23.038], [9.147, 3.123, 22.754], [9.168, 5.965, 20.471], [9.149, 8.369, 22.754], [0.399, 9.484, 23.039], [7.394, 0.352, 24.512], [0.463, 7.012, 20.607], [7.445, 8.55, 19.172], [0.366, 9.632, 20.872], [9.146, 1.648, 24.14], [5.648, 3.122, 22.756], [2.025, 0.417, 20.346], [5.651, 5.651, 22.564], [1.484, 6.524, 18.374], [7.422, 7.149, 20.738], [0.264, 3.04, 19.325], [4.864, 1.223, 14.938], [3.902, 0.349, 24.511], [2.152, 3.119, 22.751], [0.4, 2.792, 24.563], [9.318, 0.451, 20.475], [5.647, 0.399, 22.552], [3.9, 8.044, 24.568], [7.37, 4.565, 20.887], [2.15, 8.369, 22.754], [8.814, 2.045, 19.42], [5.652, 6.898, 24.15], [5.632, 9.836, 18.878], [4.132, 3.283, 19.189], [5.648, 1.645, 24.141], [9.057, 7.248, 18.825], [3.981, 4.49, 20.888], [0.392, 0.351, 24.511], [5.472, 0.504, 20.469], [0.223, 10.207, 14.22], [2.056, 5.692, 20.315], [1.241, 1.276, 18.619], [10.343, 2.993, 17.17], [1.77, 1.887, 15.265], [7.397, 5.602, 24.528], [9.149, 6.899, 24.15], [3.897, 2.791, 24.57], [3.9, 4.236, 23.045], [2.147, 0.396, 22.558], [5.807, 7.31, 18.866], [3.9, 5.601, 24.52], [3.726, 6.92, 20.233], [0.783, 4.305, 14.78], [4.844, 10.006, 13.512], [0.219, 2.265, 13.108], [8.972, 1.608, 15.458], [9.044, 3.505, 15.868], [9.241, 4.55, 19.059], [1.364, 1.514, 11.352], [2.195, 9.274, 19.154], [7.441, 8.61, 17.066], [7.507, 9.327, 13.218], [7.41, 10.01, 20.804], [3.936, 8.249, 11.993], [5.243, 2.889, 15.631], [7.845, 7.017, 16.25], [7.565, 3.49, 17.067], [2.578, 9.066, 14.746], [4.066, 4.217, 14.781], [0.41, 0.703, 16.506], [4.239, 2.811, 17.193], [1.266, 5.288, 16.596], [9.019, 7.813, 14.958], [8.847, 0.822, 13.25]]}, "notes_on_the_results": {"known_limit": "Where our DFT code holds a lanthanide's 4f shell in the core, it uses pslibrary's PAW files with an added f projector. That projector was set by agreement with VASP, so a repeat in VASP isn't wholly independent. "}, "run_times": ["melt and quench of 2 cells with the learned potential PET-MAD, 64 runs (166 atoms): 2,149 to 7,914 s each on 4 vCPUs (AMD EPYC, Intel Xeon).", "r²SCAN relaxation in our DFT code, 128 runs (166 atoms): 129 to 959 s each on 16 vCPUs (AMD EPYC, Intel Xeon).", "HSE06 single point in our DFT code, 4 runs (166 atoms): 522 to 1,186 s each on 16 vCPUs (AMD EPYC, Intel Xeon)."]}